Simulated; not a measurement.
{"property": "capture of carriers at a defect's level", "host": "wurtzite ZnO", "formula": "ZnO", "space_group": "P6_3mc", "defect": "Ag on a site of Zn next to Na on a site of Zn", "symbol": "Ag_Zn–Na_Zn", "level": "(0/-1)", "series": ["Capture at the levels of Ag_Zn–Na_Zn in wurtzite ZnO", "Capture at the (0/-1) level of Ag_Zn in wurtzite ZnO, alone and with a neighbouring defect", "Capture at the (0/-1) level of Na_Zn in wurtzite ZnO, alone and with a neighbouring defect"], "method": "Every value is calculated by DFT, and not measured, in our plane-wave PAW DFT code. Each is under its method's name: the screened hybrid HSE06; DD-r²SCAN, which is r²SCAN with a share of 1/ε∞ = 0.229 of unscreened exact exchange; the middle-range hybrid HISS; or plain r²SCAN, whose gap is too narrow. The cell has 140 sites, on r²SCAN's lattice, with one mean-value k-point and smooth cutoffs centred on 510 eV (HSE06 and HISS) and 540 eV (DD-r²SCAN and r²SCAN). Each charge's start came from a search of many sites, shapes and spins in r²SCAN and HSE06, on an earlier build. HSE06 relaxed those starts. To find two states that a downhill path joins, one charge's structure is then given the other charge and relaxed. Each method relaxed both states at those spins, and followed each along the line through the minima, with closed shells kept unpolarised. Lower electronic states were searched for at both minima's structures, and not at the other points. The points take a looser SCF tolerance than the default, which moved a test's energy by under 0.2 meV. Where the carrier leaves its orbital on the defect, the difference of the two curves is extended as a straight line. Levels have Kumagai and Oba's correction (Phys. Rev. B 89, 195205), and count from that method's own band edges. The ions beyond the cell are added, as a second vibration that a point charge displaces, to the relaxation energies, Huang–Rhys factors, light, barriers and cross-sections. Cross-sections follow Alkauskas, Yan and Van de Walle (Phys. Rev. B 90, 075202), on each method's anharmonic curves. All take HSE06's electron–phonon coupling with the bands within 26 meV of the edge, uncorrected for the cell's charge, and a point charge's Sommerfeld factor at HSE06's harmonic mean mass. That analysis is by our own code. There is no spin–orbit coupling, dispersion term, vibrational entropy or narrowing of the gap by vibrations.", "lab_check": {"result": "This kind missed most of the marks that were set before it was compared with measurements. Only its levels passed. The figures are HSE06's, mostly for Si, Ge and GaN, and no gate oxide or silicon nitride was checked.", "levels": "Passed in HSE06 and DD-r²SCAN, and missed in the other two. 55 of 57 were found, and missed by 0.13 eV on average (10% of the gap), and by up to 0.67. DD-r²SCAN's missed by 0.13, HISS's by 0.18 and r²SCAN's by 0.28. Differences within a host missed by 0.14 eV, which is 90% of their mean size, though those over 0.2 eV had the right sign in 93% of pairs. The only three in oxides (Ga₂O₃ and ZnO) were all about 0.4 eV too shallow (34 to 71% of their depth). HSE06's gaps of GaN and AlN are 8% too narrow, and the other hybrids' 5 to 16% too wide. Oxides' gaps may be further off.", "relaxation_energies": "Missed. 20 were too large by 0.17 eV on average (53% of the measured mean), as an offset and not a factor, and the other hybrids' were larger still. In GaN about 0.07 eV of that comes from how the measured ones are defined. Changes within a host were good to 28%, and those over 0.1 eV had the right sign in 96% of pairs. Ten phonon energies were 37% too low, largely as they leave out the ions beyond the cell.", "light": "Missed. All 16 energies were too low, by 0.45 eV on average (17%; DD-r²SCAN's missed by 12% and HISS's by 11%) and by up to 1.3 in ZnO, though changes over 0.2 eV within a host all had the right sign. Ten widths in GaN were within 11% on average, but their order was unreliable.", "cross_sections": "Missed badly. 30 of 44 got a value. The 16 that release under three times their relaxation energy were off by a median factor of 10, and by up to 10⁵. The other 14 were off by a median factor of about 6,000, and by up to 10¹⁰ or more, nearly all too low, as were all 7 at attractive centres.", "barriers": "Missed. The cross-sections' own had a value for only 11, which missed by 0.02 eV on average, or as much as their size. Of the 16 classical barriers on the curves, 8 were under 0.1 eV, and the rest were 0.12 to 2.3 eV. So a high barrier or a small cross-section here doesn't show that the real capture is slow."}, "known_error": "A random sample, of 69 levels of 25 defects, was repeated in HSE06 in a cell about twice as large, at one k-point. In gaps over 2 eV the levels moved by 0.3% of the gap on average, the relaxation energies by 1.5% of their mean and the barriers by 5% of theirs. In narrower gaps those were 1.3%, 7% and 27%, the last mostly in a few cases. Cross-sections typically moved under twofold, but at worst by over 10⁵ (in Ge). By the later, fuller set of those repeats, about one in nine distances between the minima, and one in seven Huang–Rhys factors, moved by 10% or more. Searching 26 crossings in all coordinates changed their barriers by about 20% of their mean, and lowered 5 by over 0.1 eV. In a small cell, VASP's HSE06 repeated 172 sums of the two relaxation energies to 0.3% of their mean in the wider gaps, and to 0.5% in the narrower. In one more it ended in another electronic state, and was 55% higher. A barrier that rests on an extended curve is rough. Searching 61 defects again, with three times the random moves, found a lower state at 7 of their 183 stable charges (4%).", "definitions": "Q is the mass-weighted distance along the straight line from the higher charge's minimum (x = 0) to the lower's (x = 1). A charge's relaxation energy is its energy at the other's structure above its own minimum. Its phonon energy is from the cell's curvature along Q about that minimum, and its Huang–Rhys factor counts the phonons in its relaxation. A barrier on the curves is the least classical energy at which the two states meet, with the carrier at its band's edge. Tunnelling or a crossing off the line can make a real activation energy far lower, and a repulsive centre's field adds to it. Marcus's is (released − λ)²/4λ, for the mean relaxation energy λ, where the two are within twofold. A capture is inverted if it releases more than the final charge's relaxation energy. Light's energies are vertical ones, between the level and that band's edge. They're given where they lie in the gap and both charges keep the carrier on the defect, and don't show that it glows. A width is at half height, for a Gaussian. It takes one vibration along the line for all those in the cell, and so is narrower than they would give wherever soft and stiff ones both take part. A cross-section is for direct capture by many phonons alone, into one final structure, and is the coefficient over √(3kT/m), with the density-of-states mass. It leaves out capture through excited or hydrogen-like states, other vibrations, Auger capture and light, so a real one can be far larger. The carrier is taken to be in its band, though many oxides trap holes by themselves. A host's atom between the sites, with an empty site beside it, has sometimes just swung aside by about 1 Å, with its bonds whole. A small v is a vacancy.", "notes_with_values_in_HSE06_unless_they_name_another_method": ["Some of these results are doubtful; see the notes after them."], "band_gap_eV": {"HSE06": 2.54, "DD-r²SCAN": 3.35, "HISS": 3.46, "r²SCAN": 1.26}, "level_above_valence_band_eV": {"HSE06": 0.66, "DD-r²SCAN": 1.05, "HISS": 0.91, "r²SCAN": 0.19}, "distance_between_the_minima_u½Å": {"HSE06": 3.18, "DD-r²SCAN": 1.87, "HISS": 1.91, "r²SCAN": 2.65}, "longest_move_of_an_atom_Å": {"HSE06": 0.24, "DD-r²SCAN": 0.14, "HISS": 0.14, "r²SCAN": 0.21}, "part_of_each_relaxation_energy_from_ions_beyond_the_cell_eV": 0.21, "states": [{"charge": 0, "net_spin_μB": 2, "structure_in_HSE06": "One Ag lies on a 4-fold site of Zn, with 4 O at 2.07 to 2.13 Å. One Na lies on a 4-fold site of Zn, with 4 O at 2.17 to 2.24 Å. Those two atoms are 3.20 Å apart.", "relaxation_is_a_rough_one_from_an_extended_curve_in": "r²SCAN", "relaxation_energy_eV": {"HSE06": 0.51, "DD-r²SCAN": 0.56, "HISS": 0.63, "r²SCAN": 0.25}, "phonon_energy_meV": {"HSE06": 17, "DD-r²SCAN": 30, "HISS": 32, "r²SCAN": 7}, "Huang_Rhys_factor": {"HSE06": 21.0, "DD-r²SCAN": 15.0, "HISS": 16.0, "r²SCAN": 9.3}}, {"charge": -1, "net_spin_μB": 1, "structure_in_HSE06": "One Ag lies on a 4-fold site of Zn, with 4 O at 2.02 to 2.26 Å. One Na lies on a 4-fold site of Zn, with 4 O at 2.17 to 2.25 Å. Those two atoms are 2.97 Å apart.", "relaxation_energy_eV": {"HSE06": 0.62, "DD-r²SCAN": 0.66, "HISS": 0.74, "r²SCAN": 0.29}, "phonon_energy_meV": {"HSE06": 19, "DD-r²SCAN": 33, "HISS": 35, "r²SCAN": 11}, "Huang_Rhys_factor": {"HSE06": 25.0, "DD-r²SCAN": 17.0, "HISS": 18.0, "r²SCAN": 11.0}}], "electron_capture": {"reaction": "Ag_Zn–Na_Zn(0) + e⁻ → Ag_Zn–Na_Zn(-1)", "centre": "neutral", "energy_released_eV": {"HSE06": 1.89, "DD-r²SCAN": 2.3, "HISS": 2.55, "r²SCAN": 1.07}, "barrier_rests_on_an_extended_curve_in": "HSE06, DD-r²SCAN, HISS and r²SCAN", "Marcus's_barrier_eV": {"HSE06": 0.77, "DD-r²SCAN": 1.16, "HISS": 1.27, "r²SCAN": 0.58}, "emitted_light_eV": {"HSE06": 1.26, "DD-r²SCAN": 1.64, "HISS": 1.81, "r²SCAN": 0.77}, "its_width_at_0_K_eV": {"HSE06": 0.35, "DD-r²SCAN": 0.41, "HISS": 0.44, "r²SCAN": 0.29}, "absorbed_light_that_frees_the_carrier_eV": {"HSE06": 2.4, "DD-r²SCAN": 2.87, "HISS": 3.18}, "doubts_on_the_cross_section": "In HSE06 the capture releases over three times its relaxation energy, where one vibration gives far too little, and other routes usually take over.", "direct_multiphonon_cross_section_at_300_K_cm²": {"HSE06": 5.6e-24, "r²SCAN": 2.1e-21}, "in_HSE06": {"coupling_eV_per_u½Å": 0.0008, "coupling_taken_at": "Ag_Zn–Na_Zn(-1)", "Sommerfeld_factor_at_300_K": 1.0, "coefficient_at_300_K_cm³_per_s": 1.3e-16, "cross_section_cm²": {"150 K": "under 1e-24", "450 K": 7.6e-23}, "its_activation_energy_near_300_K_eV": 0.15}}, "hole_capture": {"reaction": "Ag_Zn–Na_Zn(-1) + h⁺ → Ag_Zn–Na_Zn(0)", "centre": "attractive", "energy_released_eV": {"HSE06": 0.66, "DD-r²SCAN": 1.05, "HISS": 0.91, "r²SCAN": 0.19}, "barrier_rests_on_an_extended_curve_in": "HSE06, DD-r²SCAN, HISS and r²SCAN", "barrier_on_the_curves_eV": {"HSE06": 0.01, "HISS": 0.04, "r²SCAN": 0.0}, "Marcus's_barrier_eV": {"HSE06": 0.0, "DD-r²SCAN": 0.08, "HISS": 0.02, "r²SCAN": 0.01}, "emitted_light_eV": {"HSE06": 0.15, "DD-r²SCAN": 0.48, "HISS": 0.28}, "its_width_at_0_K_eV": {"DD-r²SCAN": 0.36}, "absorbed_light_that_frees_the_carrier_eV": {"HSE06": 1.28, "DD-r²SCAN": 1.71, "HISS": 1.65, "r²SCAN": 0.49}, "doubts_on_the_cross_section": "A value over 2.5e-14 cm² passes what s-wave scattering allows at 300 K, so it only shows that the capture is very fast.", "direct_multiphonon_cross_section_at_300_K_cm²": {"HSE06": 3e-13, "r²SCAN": 3.5e-13}, "in_HSE06": {"coupling_eV_per_u½Å": 0.025, "coupling_taken_at": "Ag_Zn–Na_Zn(0)", "Sommerfeld_factor_at_300_K": 15.0, "coefficient_at_300_K_cm³_per_s": 2.7e-06, "cross_section_cm²": {"150 K": 5.7e-13, "450 K": 2.1e-13}, "its_activation_energy_near_300_K_eV": -0.02}}, "agreement_between_methods": {"the_level_lies": {"in the gap's lower half": "HSE06, DD-r²SCAN, HISS and r²SCAN"}, "the_lower_barrier_on_the_curves_is": {"the hole's": "HSE06, DD-r²SCAN, HISS and r²SCAN"}, "the_electron's_capture_is": {"inverted": "HSE06, DD-r²SCAN, HISS and r²SCAN"}, "the_hole's_capture_is": {"inverted": "HSE06, DD-r²SCAN and HISS", "not inverted": "r²SCAN"}, "range_of_λ_among_the_hybrids_as_percent_of_its_mean": 19}, "atoms_in_HSE06": {"orbital_that_takes_the_carrier": "By Löwdin's projections at x = 0.5 and one k-point, which can make like atoms differ, it has 26% on O3 (mostly p), 25% on Ag1 (mostly d) and 24% on O2 (mostly p), and 3% on the half of the atoms that is furthest from the defect.", "bonds_and_near_distances_that_change_most_Å_from_0_to_-1": ["O2–Ag1 2.102 → 2.254", "O3–Ag1 2.108 → 2.258", "O2–O3 3.37 → 3.47", "O1–O3 3.21 → 3.31", "Zn4–O3 2.016 → 1.937", "O2–Zn2 2.013 → 1.937", "Zn3–O3 2.022 → 1.950", "Zn1–O2 2.020 → 1.951"], "columns": "atom | place at x = 0, in Å from the defect's middle | move to x = 1, in Å | moments at x = 0 and 1, in μB | Bader charges likewise", "nearest_atoms": ["Ag1 | 0.01 -0.89 -1.33 | -0.02 0.12 0.20 | 0.61 0.43 | 1.01 0.89", "Na1 | -0.01 0.89 1.33 | 0.00 -0.04 0.03 | 0.00 0.00 | 0.86 0.85", "O1 | 0.00 -1.26 0.70 | -0.01 -0.07 0.12 | 0.41 0.27 | -1.06 -1.14", "O2 | 1.68 -2.01 -1.93 | 0.04 0.05 0.00 | 0.33 0.08 | -1.10 -1.25", "O3 | -1.68 -1.99 -1.93 | -0.06 0.02 0.00 | 0.35 0.08 | -1.09 -1.25", "O4 | -0.02 1.13 -2.01 | 0.01 0.00 -0.07 | 0.08 0.06 | -1.25 -1.25", "O5 | -1.79 1.91 0.62 | 0.02 -0.02 -0.02 | 0.00 0.00 | -1.33 -1.33", "O6 | 1.77 1.91 0.62 | -0.01 -0.02 -0.01 | 0.00 0.00 | -1.33 -1.33", "O7 | -0.01 0.87 3.51 | 0.00 -0.01 0.02 | 0.00 0.00 | -1.33 -1.34", "Zn1 | 1.62 -1.93 -3.95 | -0.01 0.02 0.07 | 0.01 0.00 | 1.31 1.31", "Zn2 | 3.26 -0.96 -1.26 | -0.01 -0.01 -0.01 | 0.01 0.00 | 1.31 1.30", "Zn3 | -1.63 -1.93 -3.95 | 0.01 0.01 0.08 | 0.01 0.00 | 1.31 1.31", "Zn4 | -3.28 -0.95 -1.26 | 0.01 -0.02 -0.01 | 0.01 0.00 | 1.31 1.30", "Zn5 | 1.62 -3.88 -1.26 | -0.01 0.09 -0.02 | 0.00 0.00 | 1.31 1.31"]}, "curves_in_HSE06": {"columns": "x | Q in u½Å | the cell's energy in eV above its own minimum, of Ag_Zn–Na_Zn(0) | of Ag_Zn–Na_Zn(-1). Brackets mark a point that the curve leaves out, as one charge's electrons are changing their state there or before it, and a dash one that wasn't obtained.", "points": ["-2.33 | -7.40 | 2.604 | –", "-1.76 | -5.58 | 1.413 | (3.201)", "-1.21 | -3.84 | 0.628 | (2.061)", "-0.65 | -2.06 | 0.167 | 1.129", "0.00 | 0.00 | 0.000 | 0.413", "0.25 | 0.79 | 0.021 | 0.234", "0.50 | 1.59 | 0.082 | 0.106", "0.75 | 2.38 | 0.178 | 0.027", "1.00 | 3.18 | 0.304 | 0.000", "1.57 | 5.00 | (0.607) | 0.150", "2.14 | 6.80 | – | 0.611", "2.71 | 8.60 | – | 1.406", "3.30 | 10.49 | – | 2.605"]}, "host_crystal": {"primitive_cell_Å": ["3.2354 0.0000 0.0000", "-1.6177 2.8020 0.0000", "0.0000 0.0000 5.2115"], "supercell_matrix": [[2, 4, -1], [1, -3, -1], [-4, -3, -1]], "nearest_image_Å": 12.4, "means_over_directions_in_r²SCAN": {"optical_permittivity": 4.36, "static_permittivity": 9.08, "mean_longitudinal_optical_phonon_meV": 70}, "masses_of_one_band_and_valley_in_HSE06": {"electron": {"density_of_states": 0.25, "harmonic_mean": 0.25}, "hole": {"density_of_states": 1.7, "harmonic_mean": 0.7}}}, "notes_on_the_results": {"notes_with_values_in_HSE06_unless_they_name_another_method": ["In DD-r²SCAN and HISS an atom ended over 0.25 Å from its start, so the values are for another structure than HSE06's."]}, "run_times": ["HSE06 relaxation and search for lower electronic states in our DFT code, 3 runs (140 atoms): 37 to 44 s each on one H100.", "HSE06 in our DFT code: both charges' relaxations, the points of both curves, and the searches for lower electronic states (140 atoms): 233 s on one H100.", "HSE06 relaxation of the perfect supercell, and band edges in the primitive cell, in our DFT code (140 atoms): 13 s on one H200.", "HSE06 electron–phonon couplings with the band edges in our DFT code (140 atoms): 173 s on one H100.", "DD-r²SCAN in our DFT code: both charges' relaxations, the points of both curves, and the searches for lower electronic states (140 atoms): 335 s on one H100.", "DD-r²SCAN relaxation of the perfect supercell, and band edges in the primitive cell, in our DFT code (140 atoms): 17 s on one H200.", "HISS in our DFT code: both charges' relaxations, the points of both curves, and the searches for lower electronic states (140 atoms): 368 s on one H100.", "HISS relaxation of the perfect supercell, and band edges in the primitive cell, in our DFT code (140 atoms): 26 s on one H200.", "r²SCAN in our DFT code: both charges' relaxations, the points of both curves, and the searches for lower electronic states (140 atoms): 1,317 s on 32 vCPUs (AMD EPYC 9755).", "r²SCAN relaxation of the perfect supercell, and band edges in the primitive cell, in our DFT code (140 atoms): 12 s on 32 vCPUs (AMD EPYC)."]}